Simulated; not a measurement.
{"formula": "NiCu", "space_group": "Pnma", "property": "electric field gradients and quadrupole couplings", "method": {"name": "r²SCAN", "program": "our DFT code", "known_error": "In our tests on 74 crystals, none a known magnet or with a U, 83 quadrupole couplings lay typically 10% from the measured ones, but small ones can be far off, and in four salts with nearly degenerate d orbitals Fe's Mössbauer splittings were mostly 1.6 to 3 times too large."}, "notes": ["The gradients are for atoms at rest. Vzz is the tensor's principal value of largest size. A coupling is the size of eQVzz/h, for the isotope's tabulated quadrupole moment Q (Stone, IAEA, INDC(NDS)-0833, 2021). A site's number counts its element's sites in the structure's order.", "The gradients are those of the magnetic state, whose order, uneven filling of the orbitals or slight distortion can give a site a gradient or an asymmetry that the structure's symmetry forbids. Where it makes a site's atoms differ, the largest is given. An NQR line leaves out the hyperfine field of that order, which would split it.", "The remaining notes are on the crystal's structure and ground state.", "r²SCAN can give a metal moments that are too large, or that the real one lacks, and can choose the wrong order."], "caution": "Some of these results are doubtful; see the notes after them.", "structure": {"cell": {"a": 7.088, "b": 3.511, "c": 7.018}, "sites": [["Ni", "4c", 0.121, 0.25, 0.0001], ["Ni", "4c", 0.3741, 0.25, 0.2531], ["Cu", "4c", 0.1264, 0.25, 0.5011], ["Cu", "4c", 0.3749, 0.25, 0.7504]], "relaxed_in": "r²SCAN", "starting_structure": "a calculated one from the Alexandria database"}, "values": {"sites": {"Ni1": {"Vzz_1e21_V_per_m2": 1.18, "asymmetry": 0.71, "isotope": "61Ni", "quadrupole_coupling_size_MHz": 4.62, "highest_NQR_line_MHz": 2.49}, "Ni2": {"Vzz_1e21_V_per_m2": -2.26, "asymmetry": 0.55, "isotope": "61Ni", "quadrupole_coupling_size_MHz": 8.85, "highest_NQR_line_MHz": 4.64}, "Cu1": {"Vzz_1e21_V_per_m2": 0.2, "asymmetry": 0.67, "Vzz_axis": "along b", "isotope": "63Cu", "quadrupole_coupling_size_MHz": 1.07, "highest_NQR_line_MHz": 0.576}, "Cu2": {"Vzz_1e21_V_per_m2": 0.87, "asymmetry": 0.12, "Vzz_axis": "at 54° to its shortest bond (to Ni)", "isotope": "63Cu", "quadrupole_coupling_size_MHz": 4.62, "highest_NQR_line_MHz": 2.31}}}, "ground_state": {"method": "r²SCAN", "program": "our DFT code", "energy_above_hull_meV_per_atom": 52, "magnetic_order": "ferromagnetic"}, "notes_on_the_results": {"notes": ["At Cu1, a coarser mesh of k-points changes the gradient by 23%.", "By Löwdin's projections, Cu1's d orbitals hold 9.77 electrons, and dxy + dx²−y² − (dxz + dyz)/2 − dz² is 0.00, with z along the axis of Vzz; Cu2's d orbitals hold 9.76 electrons, and dxy + dx²−y² − (dxz + dyz)/2 − dz² is 0.00, with z along the axis of Vzz. These counts move charge from anions to cations, so they compare only between sites with like neighbours, and to about 0.03 electron. A positive imbalance makes Vzz more positive, but uneven p orbitals, which aren't counted, often outweigh it.", "The gradient at Ni1 and Ni2 is less sure than the known error says. In our repeats of gradients over 0.3 × 10²¹ V/m² that passed our other checks, our DFT code's and VASP's sizes differed by over a quarter at 17 of 48 sites of Ni and 12 of 44 of Ir, against 4% of all others.", "At Ni1 and Ni2, a coarser mesh of k-points may change the gradient by up to a quarter, or by 0.04 × 10²¹ V/m² where it is small.", "The remaining notes are on the crystal's structure and ground state.", "Another structure of this formula, one from the Materials Project in space group R-3m, lies 13 meV per atom below the crystal."]}, "run_times": {"this_property": ["Our DFT code, r²SCAN single point with electric field gradients, 2 runs (16 atoms, spin-polarised): 90 s (500 k-points) and 2.0 min (1,078 k-points) on 16 vCPUs (AMD EPYC).", "Our DFT code, r²SCAN single point (16 atoms, 500 k-points, spin-polarised): 98 s on 16 vCPUs (AMD EPYC).", "Together these used 83 vCPU-minutes."]}}